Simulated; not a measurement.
{"formula": "CdZn3Te4", "space_group": "P-43m", "property": "point defect", "of": {"defect": "F on Te's site"}, "method": {"name": "r²SCAN+rVV10 supercell at one k-point, searched from several starting structures in PBEsol, corrected for its size, and set against HSE06's band edges", "program": "VASP 6.6.1, with our DFT code for the band edges and the permittivity, and pydefect 0.10.1 for the correction", "known_error": "Twenty donors' levels were 0.15 eV from measured ones on average, but the seven deeper than 0.1 eV were 0.4 off and the worst 1.4; formation energies were 0.5 eV off for Schottky and Frenkel pairs, nearly all in halides, and a like calculation of neutral oxygen vacancies was 0.8 eV off."}, "notes": ["Charges from +1 to −3 were calculated, in a supercell of 48 atoms whose images lie 10.7 Å apart. There, at one mean-value k-point, away from Γ, VASP relaxed 19 defect structures with PBEsol, and then, with r²SCAN+rVV10, the best at each charge that the defect held. A relaxation stops, often at its first step in the second functional, once it is predicted to gain under 4 meV more in the first or 8 meV in the second, and that gain is counted. One that runs out of steps may have up to 50 meV left. The size correction (after Kumagai and Oba) uses a static permittivity of 10.5.", "F₂ is taken as no richer than at 1000 K and 1 bar, and all else is at 0 K.", "The remaining notes are on the crystal's structure and ground state.", "The gap in r²SCAN+rVV10 is typically 20 to 30% too narrow, by our tests.", "With spin–orbit coupling a gap in r²SCAN+rVV10 is usually too narrow, so it needn't be nearer the real one than the gap without."], "caution": "Some of these results are doubtful; see the notes after them.", "structure": {"cell": {"a": 6.192}, "sites": [["Cd", "1a", 0, 0, 0], ["Zn", "3c", 0, 0.5, 0.5], ["Te", "4e", 0.2598, 0.2598, 0.2598]], "relaxed_in": "r²SCAN+rVV10", "starting_structure": "an ordered model of a disordered alloy, made by putting other elements into a structure from the Materials Project or the Crystallography Open Database and relaxing it with the learned potential PET-OMat"}, "values": {"host_band_gap_eV": 2.04, "stable_charges": [1, -1], "transition_levels": [{"charges": "+1/-1", "above_valence_band_eV": 1.11, "below_conduction_band_eV": 0.93}], "formation_energy_with_fermi_level_at_valence_band_top_eV": {"+1": 0.81, "0": 2.23, "-1": 3.04, "-2": 5.49, "-3": 7.56}, "formation_energy_with_fermi_level_in_mid_gap_eV": 1.83, "growth_for_these_energies": {"favours_the_defect": "most", "chemical_potentials_from_elements_at_0_K_eV": {"F": -3.91, "Te": -1.03}, "in_equilibrium_with": ["the phases into which the crystal would decompose, in its place", "elemental Cd", "solid ZnTe from the Materials Project", "solid ZnF₂ from the Materials Project"]}, "capture_of_a_carrier": {"charge_before": 0, "captures": "electron", "zero_phonon_line_eV": 1.24, "relaxation_energy_eV": 0.64, "mean_phonon_energy_meV": 17, "huang_rhys_factor": 38.2, "classical_barrier_to_nonradiative_capture_eV": 0.14, "emission_peak_if_radiative_eV": 0.6, "emission_width_at_300_K_eV": 0.44}}, "ground_state": {"method": "r²SCAN+rVV10", "program": "our DFT code", "energy_above_hull_meV_per_atom": 11, "magnetic_order": "none"}, "notes_on_the_results": {"notes": ["Aligned by the mean electrostatic potential, HSE06's valence-band top lies 0.25 eV below r²SCAN+rVV10's, and its conduction-band bottom 0.22 eV above r²SCAN+rVV10's, whose gap is 1.57 eV with the supercell's settings. These values leave out spin–orbit coupling, which narrows the ground state's gap by 0.27 eV. Unless it is said below, a deep level stays put while those edges move, so its depth changes by that edge's shift.", "The level (+1/−1) takes more than one electron at once (negative U), and there the charge 0 lies 0.31 eV higher.", "At a charge of +1, it has 2 Zn at 2.13 Å and 1 Cd at 2.71 Å, where Te had 3 Zn at 2.65 Å and 1 Cd at 2.79 Å, and lies 0.8 Å off the site. At a charge of −1, it has 2 Zn at 2.04 Å and 1 Cd at 2.73 Å, where Te had 3 Zn at 2.65 Å and 1 Cd at 2.79 Å, and lies 1.3 Å off the site, and one Cd atom has moved 1.3 Å towards the defect's site.", "At a charge of −3 it or the atoms near it can rearrange, but the best such structure that was found misses being stable by 0.44 eV where it comes nearest: it has 1 Zn at 1.97 Å and 1 Cd at 2.27 Å, where Te had 3 Zn at 2.65 Å and 1 Cd at 2.79 Å, and lies 2.1 Å off the site, and one Cd atom has moved 1.5 Å towards the defect's site.", "These energies put the crystal 11 meV per atom above its competing phases of other formulas, which is within the functional's error, so it is taken as level with them, which narrows the chemical potentials' range or fixes them.", "At a charge of 0 the defect can capture an electron from the conduction-band bottom, which frees 1.24 eV. The atoms then move, by 4.9 amu^½ Å in mass-weighted distance, and give 0.64 eV to phonons, so the emission peaks at 0.60 eV. Of that relaxation, 0.06 eV is the correction for the cell's size, mostly for the ions' polarisation beyond it. The motion and its forces are only those within the cell. By the forces that set off that motion, the phonons' mean energy is 17 meV, and so the Huang–Rhys factor is 38. That makes the band 0.24 eV wide at half its height in the cold, and 0.44 eV at 300 K. The two states' parabolas cross 0.14 eV up, which is the classical barrier to capture without light. Any error in HSE06's gap passes into these energies. This capture is at the level (0/−1), 0.80 eV above the valence-band top and 1.24 eV below the conduction-band bottom. That isn't among the levels above, since the state at a charge of 0 misses being stable by 0.31 eV where it comes nearest. In that state, with one unpaired electron and 42% of the atoms' spin on one Cd and one Zn, it has 2 Zn at 2.08 Å and 1 Cd at 2.64 Å, where Te had 3 Zn at 2.65 Å and 1 Cd at 2.79 Å, and lies 0.9 Å off the site, and one Cd atom has moved 1.0 Å towards the defect's site. Stiff modes rule the phonons' mean energy, so the Huang–Rhys factor is a lower bound. In our tests in GaN, this method's emission peaks were 0.15 to 0.9 eV too low.", "The size correction reaches 1.8 eV, so the energy at a charge of −3 is less sure. Only the nearest neighbours are listed, so longer bonds may be left out."]}, "run_times": {"this_property": ["Our DFT code, r²SCAN single point, 2 runs (8 atoms): 6 s (54 k-points) and 10 s (256 k-points) on 4 vCPUs (AMD EPYC).", "Our DFT code, r²SCAN single point with band energies, 3 runs (8 atoms): from 6 s (5×5×5 k-mesh, bands at 4 k-points) to 10 s (54 k-points, bands at 19 k-points) on 4 vCPUs (AMD EPYC), summing to 25 s.", "Our DFT code, HSE06 single point with band energies (8 atoms, 54 k-points, bands at 1 k-point): 18 s on 16 vCPUs (AMD EPYC).", "Our DFT code, r²SCAN DFPT Γ-point phonons, permittivity and Born charges with their ground state (8 atoms, 54 k-points, 6×6×6 k-mesh for the density and further k-points of its own for the field's response): 75 s on 4 vCPUs (AMD EPYC).", "pydefect, finite-size charge corrections, 28 runs: 1 to 3 s each on 4 vCPUs, summing to 62 s.", "Its runs, timed or not, include those on the perfect crystal, and any on an element, but not those behind its hull of competing phases."]}}